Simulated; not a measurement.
{"formula": "Au2CuAl", "space_group": "P4/mmm", "property": "relaxed structure and formation energy", "method": {"name": "r²SCAN", "program": "our DFT code", "known_error": "On alloys and other crystals with few anions or none in our tests, it missed measured formation enthalpies by 0.05 eV per atom and volumes by 1.5% on average. Its competing phases and elements may have used any of our builds. Put on one zero, their energies agreed within 0.13 meV per atom in nine of ten, but about one magnetic run in fifty ended in another state."}, "notes": ["A learned potential took the relaxation's first steps, and DFT finished it. No distortion of lower symmetry was looked for, except any that an order of spins or orbitals brings, so the crystal may be unstable against one.", "The values with spin–orbit coupling rest on a further run, with no atom moved. All the others leave it out. In our tests on six compounds, our DFT code and VASP differed by 0.01 eV per atom on average in the coupling's effect on the formation energy.", "The hull is built from a list of measured and predicted phases of these elements, in the same method. Most of those were relaxed by a learned potential and then loosely by DFT, which in a few left the potential's cell as it was.", "In our tests the cohesive energies of 22 transition metals missed by 0.4 eV per atom on average, and a compound carries its elements' errors in proportion.", "The states at the Fermi level are averaged over about 0.1 eV.", "The formation energy is relative to fcc Au, fcc Cu and fcc Al."], "values": {"formation_energy_eV_per_atom": -0.239, "energy_above_hull_meV_per_atom": 23, "cohesive_energy_eV_per_atom": 3.82, "band_gap_eV": 0.0, "states_at_fermi_level_per_eV_per_atom": 0.25, "unenhanced_sommerfeld_coefficient_mJ_per_K2_per_mol_of_atoms": 0.6, "density_g_per_cm3": 13.24, "volume_Å3_per_atom": 15.19, "magnetic_order": "none", "formation_energy_with_spin_orbit_eV_per_atom": -0.256, "band_gap_with_spin_orbit_eV": 0.0, "states_at_fermi_level_with_spin_orbit_per_eV_per_atom": 0.25, "dimensions_of_bonding": 3, "is_polar": false, "nearest_neighbours_Å": {"Au–Al": 2.71, "Au–Cu": 2.71}, "neighbours": {"Au": "4 Cu at 2.71 Å, 4 Al at 2.71 Å and 4 Au at 3.02 Å", "Cu": "8 Au at 2.71 Å and 4 Al at 3.02 Å", "Al": "8 Au at 2.71 Å and 4 Cu at 3.02 Å"}, "shortest_distances_of_other_pairs_Å": {"Cu–Cu": 3.33, "Al–Al": 3.33}, "lowest_mixture_of_other_formulas": [{"formula": "CuAu4Al2", "space_group": "R-3m", "share_of_atoms": 0.636, "formation_energy_eV_per_atom": -0.293, "structure_is_from": "Alexandria"}, {"formula": "Cu3Au4Al", "space_group": "I4/mmm", "share_of_atoms": 0.182, "formation_energy_eV_per_atom": -0.16, "structure_is_from": "Alexandria"}, {"formula": "Cu2AuAl", "space_group": "Pmmn", "share_of_atoms": 0.182, "formation_energy_eV_per_atom": -0.245, "structure_is_by_analogy": true}], "energy_above_that_mixture_meV_per_atom": 20}, "structure": {"cell": {"a": 4.274, "c": 3.327}, "sites": [["Au", "2e", 0, 0.5, 0.5], ["Cu", "1a", 0, 0, 0], ["Al", "1c", 0.5, 0.5, 0]], "relaxed_in": "r²SCAN", "before_relaxation": {"source": "a calculated one from the Open Quantum Materials Database", "space_group": "P4/mmm", "cell": {"a": 4.286, "c": 3.415}, "sites": [["Au", "2e", 0, 0.5, 0.5], ["Cu", "1a", 0, 0, 0], ["Al", "1c", 0.5, 0.5, 0]]}}, "notes_on_the_results": {"notes": ["The crystal lies 23 meV per atom above another structure of this formula, one from the Materials Project in space group Fm-3m. That structure has a formation energy of −0.262 eV per atom and 15.1 Å³ per atom, and is listed with 4 atoms in its primitive cell. On its own mesh of k-points, that structure's gap is zero in r²SCAN.", "No lower state came from starting with parallel spins."]}, "run_times": {"relaxation_and_ground_state": ["The learned potential PET-MAD, first guess at the structure, which DFT may not use (4 atoms): 11 s on 4 vCPUs (AMD EPYC).", "Our DFT code, r²SCAN single point, 4 runs (4 atoms): from 3 s (504 k-points, light settings) to 13 s (504 k-points, spin-polarised, light settings) on 4 vCPUs, summing to 24 s.", "Our DFT code, r²SCAN relaxation (4 atoms, 600 k-points, 7 steps): 22 s on 4 vCPUs (Intel Xeon).", "Our DFT code, r²SCAN relaxation (4 atoms, 3,328 k-points, 10 steps): 18 s on 16 vCPUs (Intel Xeon).", "Our DFT code, r²SCAN single point with band energies (4 atoms, 700 k-points, bands at 326 k-points): 25 s on 4 vCPUs (Intel Xeon).", "Our DFT code, r²SCAN single point with density of states (4 atoms, 2,662 k-points): 18 s on 4 vCPUs (Intel Xeon).", "Our DFT code, r²SCAN+SOC single point with density of states (4 atoms, 2,662 k-points): 19 s on 16 vCPUs (Intel Xeon).", "Together these used 17 vCPU-minutes."]}}